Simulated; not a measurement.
{"formula": "CsSrMnI6", "space_group": "P1", "property": "effective masses", "method": {"name": "r²SCAN+U+rVV10 without spin–orbit coupling or phonons, as the bare bands' conductivity masses, averaged over each edge's carriers at 300 K", "program": "The DFT code and BoltzTraP2 26.3.1"}, "notes": ["A carrier's mass is the harmonic mean over directions.", "The distance to the next band is the least at one k-point, among the states within 0.1 eV of the edge.", "Spin–orbit coupling on its heavy atoms can change the masses markedly.", "The moments are held in their order, which a real crystal may have lost at 300 K. Another order, even of nearly the same energy, can halve or double a heavy mass.", "Values are capped at 50 mₑ. A heavier mass is only rough, and the interpolation's noise can make it far too light.", "These masses can depend strongly on the U, and with the same U two codes differed by a quarter in one of our tests. Real carriers in such a crystal may hop as small polarons, which are left out.", "The remaining notes are on the crystal's structure and ground state.", "In our tests on five chlorides and bromides, the gap in r²SCAN with a U was up to 1.5 eV too narrow.", "r²SCAN+U+rVV10 can choose the wrong magnetic order, or give one to a crystal that really has none."], "caution": "Some of these results are doubtful; see the notes after them.", "values": {"electron_mass_mₑ": 25, "electron_masses_by_direction_mₑ": {"along a": 8.6, "at 11° from the normal to the ac plane": "over 50", "at 21° from c": "over 50"}, "electron_density_of_states_mass_mₑ": 8.5, "effective_density_of_conduction_states_at_300_K_per_cm3": 6.2e+20, "distance_to_the_next_conduction_band_of_its_spin_eV": 0.04, "hole_mass_mₑ": 25, "hole_masses_by_direction_mₑ": {"at 14° from b": 11, "at 27° from a": 34, "at 2° from the normal to the ab plane": "over 50"}, "hole_density_of_states_mass_mₑ": 6.5, "effective_density_of_valence_states_at_300_K_per_cm3": 4.2e+20, "distance_to_the_next_valence_band_of_its_spin_eV": 0.25}, "structure": {"cell": {"a": 8.208, "b": 10.447, "c": 10.484, "alpha": 103.15, "beta": 107.88, "gamma": 102.4}, "sites": [["Cs", "1a", 0, 0, 0], ["Cs", "1a", 0.1021, 0.4968, 0.5714], ["Sr", "1a", 0.6308, 0.4159, 0.0142], ["Sr", "1a", 0.6404, 0.8114, 0.3802], ["Mn", "1a", 0.1749, 0.56, 0.0479], ["Mn", "1a", 0.3825, 0.9894, 0.7324], ["I", "1a", 0.0295, 0.3874, 0.179], ["I", "1a", 0.0312, 0.8522, 0.6409], ["I", "1a", 0.1837, 0.3093, 0.855], ["I", "1a", 0.2166, 0.8064, 0.2658], ["I", "1a", 0.4551, 0.2193, 0.6423], ["I", "1a", 0.5036, 0.7003, 0.0277], ["I", "1a", 0.5212, 0.0911, 0.0177], ["I", "1a", 0.5477, 0.8009, 0.6659], ["I", "1a", 0.6104, 0.4891, 0.3296], ["I", "1a", 0.7004, 0.1567, 0.4981], ["I", "1a", 0.8726, 0.5788, 0.8541], ["I", "1a", 0.9394, 0.0736, 0.3605]], "relaxed_in": "r²SCAN+U+rVV10 (U = 1.7 eV on Mn)", "starting_structure": "a calculated one from the Alexandria database"}, "ground_state": {"method": "r²SCAN+U+rVV10", "program": "dft", "energy_above_hull_meV_per_atom": 55, "magnetic_order": "antiferromagnetic", "kind_of_order_is_decided_in_this_method": false}, "notes_on_the_results": {"notes": ["Electrons: 8.63 mₑ along a, 810 at 11° from the normal to the ac plane and 1400 at 21° from c, with a harmonic mean of 25.5. Their density-of-states mass, with all bands and valleys, is 8.47 mₑ. At the edge's own wavevector, the next band of its spin lies 0.04 eV higher. Among the states within 0.1 eV of the edge, that vertical distance is no smaller.", "Holes: 11.0 mₑ at 14° from b, 34.3 at 27° from a and 570 at 2° from the normal to the ab plane, with a harmonic mean of 24.6. Their density-of-states mass, with all bands and valleys, is 6.53 mₑ. At the edge's own wavevector, the next band of its spin lies 0.39 eV lower. Among the states within 0.1 eV of the edge, that vertical distance falls to about 0.25 eV.", "The magnetic cell is twice as large as the crystal's primitive cell. That folds the bands, so the next band can be the same one, brought from another wavevector.", "The remaining notes are on the crystal's structure and ground state.", "The crystal's relaxation began in space group P312 with 9 atoms in the primitive cell, and didn't keep that symmetry.", "The magnetic order is undecided, since the lowest states are too close to rank with confidence.", "The gap depends on the order: in r²SCAN+U+rVV10 and on the same k-points, another state, with a net moment of 5.0 μB per formula unit, has a gap that is 0.06 eV narrower.", "Against the structure on which the magnetic orders were first compared, the lowest one's relaxation strains the crystal by up to 16.8% and shifts atoms by up to 2.49 Å."], "on_the_method": {"known_error": "We have no test on magnets or on bands as narrow as its electrons' and holes', whose masses depend strongly on the functional and the U, and whose real carriers often hop as small polarons."}}, "run_times": {"this_property": ["r²SCAN+U+rVV10 single point with band energies, 6 runs (36 atoms, 30 k-points, spin-polarised): from 1.9 min (bands at 21 k-points) to 25 min (bands at 160 k-points) on 16 vCPUs, summing to 91 min.", "BoltzTraP2, band interpolation and Boltzmann transport (36 atoms, 20 bands, 90 irreducible k-points): 4 s on 4 vCPUs (Intel Xeon).", "Together these used 24 vCPU-hours."]}}